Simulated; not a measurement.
{"formula": "InP", "space_group": "F-43m", "property": "point defect", "of": {"defect": "Er on In's site"}, "method": {"name": "DD-RSH-CAM supercell at one k-point, with the atoms relaxed from where r²SCAN+rVV10 left them after a search in PBEsol, and corrected for its size, with r²SCAN+rVV10's changes of energy in a larger supercell of 128 atoms, with the 4f electrons of Er held in the core, as many as Er³⁺ has", "program": "VASP 6.6.1, with our DFT code for the band gap and the permittivities, and pydefect 0.10.1 for the correction", "known_error": "This sort of defect wasn't checked systematically, but donors' levels deeper than 0.1 eV were 0.4 eV from measured ones on average, and anion vacancies' 0.2 eV; any level at which the 4f shell of Er gains or loses an electron is missing, and so is any charge that needs one; those tests had no larger supercell and no relaxation in the hybrid. This method failed a later check on impurities of many sorts, though it would have passed without the cases in Ge. It missed 6 of 24 measured levels, and we allowed at most a fifth. With each missed one put at a band edge, it was off by 19% of the gap on average, and a guess of mid-gap by 28%. That leaves out 82 more, which it hadn't settled or hadn't been run for. Of the 17 in hosts other than Ge it missed 3, and was off by 14%, against that guess's 25%."}, "notes": ["Charges from +2 to −2 were calculated, in a supercell of 54 atoms whose images lie 12.5 Å apart. There, at one mean-value k-point, away from Γ, VASP relaxed 17 defect structures with PBEsol, and then, with r²SCAN+rVV10, the best at each charge that the defect held. A relaxation stops, often at its first step in the second functional, once it is predicted to gain under 4 meV more in the first or 8 meV in the second, and that gain is counted. One that runs out of steps may have up to 50 meV left. The size correction (after Kumagai and Oba) uses a static permittivity of 12.5.", "The 4f electrons of Er are held in the core, so any band edge, level or trapping that they would bring is left out.", "An electron that might trap itself beside it wasn't sought. Only the nearest neighbours are listed, so longer bonds may be left out."], "caution": "The crystal's structure or ground state is in some doubt; see the notes after the results.", "structure": {"cell": {"a": 5.886}, "sites": [["In", "4a", 0, 0, 0], ["P", "4c", 0.25, 0.25, 0.25]], "relaxed_in": "r²SCAN+rVV10", "starting_structure": "a measured one from the Crystallography Open Database"}, "values": {"host_band_gap_eV": 1.46, "stable_charges": [0], "transition_levels": []}, "ground_state": {"method": "r²SCAN+rVV10", "program": "our DFT code", "energy_above_hull_meV_per_atom": 0, "magnetic_order": "none"}, "notes_on_the_results": {"notes": ["VASP then relaxed the perfect cell and two of the defect's structures in DD-RSH-CAM, on the same lattice but without dispersion forces. The perfect cell's atoms hardly moved. The valence-band top is the perfect cell's highest level, moved by r²SCAN's step from its k-point to the true top, and the gap of 1.5 eV is DD-RSH-CAM's by our DFT code. DD-RSH-CAM's share of exact exchange falls from 100% at short range to 10% at long range, which is the inverse of the crystal's electronic permittivity, and is half way between at 0.4 Å.", "With r²SCAN+rVV10, VASP also relaxed the states that are stable or nearly so in a larger supercell, of 128 atoms whose images lie 16.6 Å apart, and corrected them likewise. That changed their energies by 0.00 eV at 0. DD-RSH-CAM wasn't run in that cell, and its energies at those charges are given the same changes.", "The defect is neutral at every Fermi level, with no level found in the gap. No positive state was found to be stable in the gap. No negative state was found to be stable in the gap.", "Counting from the valence-band top, the study from r²SCAN+rVV10's energies, in HSE06's gap of 1.4 eV, has no level in the gap.", "At a charge of 0, it has 4 P at 2.61 Å, where In had 4 P at 2.55 Å.", "The defect's own relaxation in DD-RSH-CAM gained 0.04 eV at +2 and 0.01 eV at 0.", "The functionals r²SCAN+rVV10, HSE06 and DD-RSH-CAM agree that this defect stays neutral, with no donor or acceptor level. These results aren't independent: each hybrid starts from r²SCAN+rVV10's structures and spins and tries no other charge, and r²SCAN+rVV10 takes HSE06's band edges.", "Across a series of dopants on In's site in this crystal, r²SCAN+rVV10, HSE06 and DD-RSH-CAM mostly agree on the trend of the levels that all three give as values. Among 12 dopants, 31 pairs of those levels have the same charges and lie at least 5% of the gap apart in some functional, and all three put 28 of these pairs in the same order. That leaves out any level that one of them doesn't settle, on which they may agree less. On whether a dopant can turn positive, negative, both or neither anywhere in the gap, they agree for 19 of the 21 whose stable charges all three give.", "The remaining notes are on the crystal's structure and ground state.", "At its size, the gap in r²SCAN+rVV10 is typically 20 to 40% too narrow, by our tests, and can be under half the real one."]}, "run_times": {"this_property": ["Our DFT code, r²SCAN DFPT permittivity and Born charges with their ground state (2 atoms, 432 k-points, 2,000-point k-mesh for the density and further k-points of its own for the field's response): 9 s on 4 vCPUs (Intel Xeon).", "Our DFT code, RPA@r²SCAN dielectric matrix at one q-point with its ground state (2 atoms, 2×2×2 k-mesh, 458 empty bands, 150 eV screening cutoff): 2 s on 4 vCPUs (AMD EPYC).", "Our DFT code, DD-RSH-CAM single point (2 atoms, 7×7×7 k-mesh): 8 s on 16 vCPUs (AMD EPYC).", "Our DFT code, DD-RSH-CAM's screened stand-in single point with band energies (2 atoms, 7×7×7 k-mesh, bands at 2 k-points): 17 s on 16 vCPUs (AMD EPYC).", "Our DFT code, r²SCAN single point, 2 runs (2 atoms): 2 s (6×6×6 k-mesh) and 3 s (9×9×9 k-mesh) on 4 vCPUs (Intel Xeon).", "Our DFT code, r²SCAN single point with band energies, 3 runs (2 atoms): from 4 s (7×7×7 k-mesh, bands at 4 k-points) to 7 s (6×6×6 k-mesh, bands at 45 k-points) on 4 vCPUs, summing to 17 s.", "Our DFT code, HSE06 single point with band energies (2 atoms, 7×7×7 k-mesh, bands at 2 k-points): 11 s on 16 vCPUs (AMD EPYC).", "Our DFT code, r²SCAN DFPT Γ-point phonons, permittivity and Born charges with their ground state (2 atoms, 432 k-points, 2,000-point k-mesh for the density and further k-points of its own for the field's response): 14 s on 4 vCPUs (AMD EPYC).", "pydefect, finite-size charge corrections, 15 runs: 1 to 3 s each on 4 vCPUs (AMD EPYC), summing to 29 s.", "Its runs, timed or not, include those on the perfect crystal, and the semilocal search for the defect's structures."]}}